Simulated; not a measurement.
{"formula": "CsGdW2O8", "space_group": "P-3m1", "property": "orbital make-up of the electronic states", "method": {"name": "r²SCAN, with Löwdin's projections of the states", "program": "our DFT code", "known_error": "In our tests on 61 crystals, our DFT code and VASP agreed within 0.05 eV on a centre and 1 point on a share nine times in ten, but another choice of orbitals often changes a share by 10 to 60% of itself, and typically moves a centre by 0.1 eV, or by 0.3 for an early metal's d and 0.7 for a metal's p."}, "notes": ["Our DFT code projects the states on free atoms' orbitals, made orthogonal by Löwdin's method, and our own script averages over energy, so counts and shares are approximate.", "A shell's centre is the mean energy of the middle 80% of its filled states, over all its element's atoms, and its marks are the means around their 10% and 90% points. Its count includes its share of the bonds, so a formally empty shell has one too.", "What a shell has below the lowest energy that is counted, as in the 2s bands of N, O and F, is left out, so its count can be short.", "r²SCAN puts Gd's filled 4f states about 3 eV too high, and its empty ones too low.", "Energies are from the valence-band top, and states are counted down to −12 eV, or −17 for Cs 5p. A shell may have gaps between its marks, so its centre is a mean and needn't be a level. Weight in a distant band can pull a mark far out, and the centre too.", "The shares of the highest filled and the lowest empty state are means over any states that are degenerate with them. Those within 0.3 eV can differ, since a flatter band nearby can outweigh that state.", "The rest of the states lies in shells that aren't named, such as most elements' outer s, or in no orbital, as between the atoms. Most metals' empty p shells aren't projected on, so their neighbours' counts and shares take in part of that weight.", "The empty d shell of Cs isn't projected on, so the other atoms' shares take in part of that weight.", "The d shell of Gd is wide enough to take in part of the neighbours' states, so its weight in the filled states can be too high.", "These states are calculated without spin–orbit coupling, which would split Cs 5p, Gd 4f and W 5d.", "The remaining notes are on the crystal's structure and ground state.", "In a wide-gap oxide of Ti, V, Nb, Ta, Mo or W, the gap in r²SCAN is typically 0 to 15% below the measured edge of absorption, by our tests.", "r²SCAN can choose the wrong magnetic order, or give one to a crystal that really has none."], "caution": "The crystal's structure or ground state is in some doubt; see the notes after the results.", "values": {"filled_shells": {"Cs 5p": {"electrons_per_atom": 6.0, "centre_eV": -5.4, "lower_mark_eV": -5.5, "upper_mark_eV": -4.6}, "Gd 5d": {"electrons_per_atom": 1.1, "centre_eV": -2.51, "lower_mark_eV": -3.8, "upper_mark_eV": -0.8}, "Gd 4f": {"electrons_per_atom": 7.1, "centre_eV": -1.6, "lower_mark_eV": -2.1, "upper_mark_eV": -0.9}, "W 5d": {"electrons_per_atom": 3.2, "centre_eV": -3.11, "lower_mark_eV": -3.8, "upper_mark_eV": -2.4}, "O 2p": {"electrons_per_atom": 4.8, "centre_eV": -1.57, "lower_mark_eV": -3.5, "upper_mark_eV": -0.2}}, "shares_within_0.3_eV_of_the_valence_band_top_percent": {"O 2p": 96, "Gd 4f": 2, "the rest": 2}, "shares_within_0.3_eV_of_the_conduction_band_bottom_percent": {"Gd 4f": 39, "W 5d": 33, "O 2p": 14, "Gd 5d": 11, "the rest": 4}, "shares_of_the_highest_filled_state_percent": {"O 2p": 99, "the rest": 1}, "shares_of_the_lowest_empty_state_percent": {"W 5d": 50, "Gd 5d": 29, "O 2p": 16, "the rest": 4}, "other_spins_edge_below_the_valence_band_top_eV": 0.0, "other_spins_edge_above_the_conduction_band_bottom_eV": 0.2, "top_and_bottom_have_opposite_spins": false}, "structure": {"cell": {"a": 6.072, "c": 8.232}, "sites": [["Cs", "1a", 0, 0, 0], ["Gd", "1b", 0, 0, 0.5], ["W", "2d", "1/3", "2/3", 0.261], ["O", "2d", "1/3", "2/3", 0.0499], ["O", "6i", 0.172, 0.828, 0.3307]], "relaxed_in": "r²SCAN", "starting_structure": "a calculated one from the Open Quantum Materials Database"}, "ground_state": {"method": "r²SCAN", "program": "our DFT code", "energy_above_hull_meV_per_atom": 32, "magnetic_order": "ferromagnetic", "kind_of_order_is_decided_in_this_method": false}, "notes_on_the_results": {"notes": ["The highest energy at which Cs 5p holds most of the states is −5.30 eV, and the next band begins 1.40 eV above that.", "The remaining notes are on the crystal's structure and ground state.", "The crystal lies 32 meV per atom above another structure of this formula, one from the Materials Project in space group C2/c.", "The magnetic order is undecided, since the lowest states are too close to rank with confidence.", "The gap depends on the order: in r²SCAN and on the same k-points, another state, with opposed spins and no net moment, has a gap that is 0.08 eV wider."]}, "run_times": {"this_property": ["Our DFT code, r²SCAN single point with density of states (12 atoms, 75 k-points, 847-point k-mesh for the density of states, spin-polarised): 32 s on 16 vCPUs (AMD EPYC)."]}}